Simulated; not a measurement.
{"formula": "CsPdS", "space_group": "C2/m", "property": "relaxed structure and formation energy", "method": {"name": "r²SCAN+rVV10", "program": "dft"}, "notes": ["The hull is built from a list of measured and predicted phases of these elements, in the same method. Most of those were relaxed by a learned potential and then loosely by DFT, which in a few left the potential's cell as it was.", "In our tests the cohesive energies of 22 transition metals missed by 0.4 eV per atom on average, and a compound carries its elements' errors in proportion.", "The states at the Fermi level are averaged over about 0.1 eV.", "The formation energy is relative to bcc Cs, fcc Pd (ferromagnetic in r²SCAN+rVV10, unlike the real metal; the moments lower that metal by about 10 meV per Pd atom) and orthorhombic S₈."], "structure": {"cell": {"a": 12.954, "b": 4.254, "c": 6.56, "beta": 106.45}, "sites": [["Cs", "4i", 0.0972, 0, 0.3068], ["Pd", "4i", 0.2035, 0, 0.8874], ["S", "4i", 0.361, 0, 0.2153]], "relaxed_in": "r²SCAN+rVV10", "before_relaxation": {"source": "a calculated one from the Alexandria database", "space_group": "P-1", "cell": {"a": 4.337, "b": 6.813, "c": 6.859, "alpha": 106.11, "beta": 106.25, "gamma": 92.57}, "sites": [["Cs", "2i", 0.0731, 0.3096, 0.1958], ["Pd", "2i", 0.2011, 0.8893, 0.4051], ["S", "2i", 0.3584, 0.2164, 0.7119]]}}, "values": {"formation_energy_eV_per_atom": -0.851, "energy_above_hull_meV_per_atom": 58, "cohesive_energy_eV_per_atom": 3.62, "band_gap_eV": 0.0, "states_at_fermi_level_per_eV_per_atom": 0.22, "unenhanced_sommerfeld_coefficient_mJ_per_K2_per_mol_of_atoms": 0.51, "density_g_per_cm3": 5.2, "volume_Å3_per_atom": 28.89, "magnetic_order": "none", "dimensions_of_bonding": 3, "is_polar": false, "nearest_neighbours_Å": {"Pd–S": 2.31, "Cs–Pd": 3.41}, "neighbours": {"Cs": "5 Pd at 3.41 to 3.83 Å, 5 S (3 at 3.63 and 2 at 3.70 Å) and 4 Cs (1 at 4.05, 1 at 4.10 and 2 at 4.25 Å) [2 more S at 4.19 Å]", "Pd": "3 S (2 at 2.31 and 1 at 2.51 Å), 2 Pd at 2.67 Å and 5 Cs at 3.41 to 3.83 Å", "S": "3 Pd (2 at 2.31 and 1 at 2.51 Å) and 5 Cs (3 at 3.63 and 2 at 3.70 Å)"}, "lowest_mixture_of_other_formulas": [{"formula": "Cs2PdS2", "space_group": "Immm", "share_of_atoms": 0.833, "formation_energy_eV_per_atom": -1.091, "structure_is_by_analogy": true}, {"formula": "Pd", "share_of_atoms": 0.167}], "energy_above_that_mixture_meV_per_atom": 58}, "notes_on_the_results": {"notes": ["DFT reaches this structure both by itself and after a learned potential has taken the relaxation's first steps. No distortion of lower symmetry was looked for, except any that an order of spins or orbitals brings, so the crystal may be unstable against one.", "The crystal's relaxation began in space group P-1 with 6 atoms in the primitive cell, and ended within 0.03 Å of the higher symmetry of space group C2/m.", "Through its 3 S, Pd shares edges with 2 Pd, and corners with 2 Pd (Pd–S–Pd 134°). That count leaves out Cs.", "Another structure of this formula, one from Alexandria in space group P-1, is level with the crystal, and has nearly the same volume.", "No lower state came from starting with parallel spins.", "Its electrons could fill whole bands, but these overlap the next by at least 1.74 eV."], "on_the_method": {"known_error": "On compounds with a large volume per atom in our tests, it missed measured formation enthalpies by 0.06 eV per atom and volumes by 1.7% on average. Its competing phases and elements may have used any of our builds. Put on one zero, their energies agreed within 0.13 meV per atom in nine of ten, but about one magnetic run in fifty ended in another state."}}, "run_times": {"relaxation_and_ground_state": ["The learned potential PET-MAD, first guess at the structure, which DFT may not use (6 atoms): 11 s on 4 vCPUs (Intel Xeon).", "r²SCAN+rVV10 single point, 3 runs (6 atoms): from 15 s (200 k-points, light settings) to 19 s (60 k-points, spin-polarised) on 4 vCPUs (Intel Xeon), summing to 52 s.", "r²SCAN+rVV10 single point, 2 runs (6 atoms, 200 k-points, spin-polarised, light settings): 10 s each on 16 vCPUs (Intel Xeon).", "r²SCAN+rVV10 relaxation, 4 runs (6 atoms): from 9 s (96 k-points, 5 steps) to 41 s (560 k-points, 5 steps) on 16 vCPUs (Intel Xeon), summing to 93 s.", "r²SCAN+rVV10 single point with band energies (6 atoms, 288 k-points, bands at 684 k-points): 15 s on 16 vCPUs (Intel Xeon).", "Together these used 38 vCPU-minutes."]}}